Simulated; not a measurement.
{"fragment": "SiClCH2CHCH2", "formula": "SiC3H5Cl", "face": "IrSi(011)", "about": "Part of a network of reactions for the thermal atomic layer deposition of IrSi on itself. The slab was cut from the crystal at rev-vdW-DF2's lattice (a = 5.556, b = 3.295, c = 6.265 Å), and is 7.4 Å thick, with its lowest 50% of atoms held and Si outermost. In rev-vdW-DF2 it had the lowest surface energy, by only 1 to 3%, of 38 endings of 9 low-index faces that aren't polar, each in its smallest cell, at chemical potentials midway between those of the film's equilibria with its two neighbouring solids. In rev-vdW-DF2's tests of this slab with Cl, CO and an adatom, a finer k-mesh than the energies' moved an energy of adsorption by up to 0.03 eV (1.6%), and more held layers by 0.07 eV (4.1%), where the percentages are of those energies' mean size.", "method": "Plane-wave PAW DFT. rev-vdW-DF2 made the structures and vibrations, from starts that learned potentials proposed, and r²SCAN+rVV10, optB88-vdW and RPBE are single points on those structures. optB88-vdW is close kin to rev-vdW-DF2, so their agreement shows little, and RPBE has no dispersion, so it binds large fragments too weakly. A star marks what is adsorbed. Each fragment is alone in its cell on a clean face, where a film that grows is crowded and rough. Energies are electronic, with no zero-point energy unless they say so. The slab is Ir48Si48, with its lowest 48 atoms held, in a cell of 1.57 nm² by 25 Å, with a dipole correction. Its k-mesh is 2×2 shifted for structures and 2×2 shifted for energies, which are extrapolated from a Gaussian smearing of 0.2 eV. Each energy had a search for lower electronic states. rev-vdW-DF2's also tested for a magnet, and the other methods have spin only where it found one. Free molecules and solids were relaxed in rev-vdW-DF2 too, in cells and meshes of their own, and each method has one cutoff for them and the slab. Atoms count as bonded within 1.22 times the sum of their covalent radii plus 0.1 Å, and hollows of different stacking aren't told apart. Wavenumbers are with the slab held still, so by the reduced mass the stretch of a bond to one of its atoms is too low, by up to about half where that atom is much the lighter.", "search": "The learned potential PET-MAD relaxed 112 starts, which were made by docking it at random sites. It then tried 96 changes to the lowest. Another learned potential relaxed 144 more starts. DFT relaxed 5 of the proposed structures.", "known_errors": ["Against 9 binding energies of H, O and small molecules on Ru, Rh and Ir, derived from measurements, the mean absolute error was 0.33 eV (29% of the mean size) in rev-vdW-DF2, 0.49 (43%) in r²SCAN+rVV10, 0.33 (29%) in optB88-vdW and 0.29 (25%) in RPBE. In rev-vdW-DF2, all of them were too strong. RPBE's error is mostly that of NH₃ and two alkanes, which it binds too weakly or not at all. In rev-vdW-DF2, 7 differences between them of over 0.2 eV (0.61 on average) were 25% off, and 100% had the right sign. So rev-vdW-DF2 missed our pass mark (0.2 eV and 25%, with differences under 50% off and 85% right in sign). Trends between faces are barely tested. No measured case had a halogen, a precursor or a large ligand, or was on Mo or a compound.", "A random 75 early fragments were searched again, about three times as hard and from another seed. In rev-vdW-DF2 that found a state over 0.1 eV lower (3% of a mean formation energy) in 6 of them, by at most 0.8 eV. The larger ones among them had had about 50 to 65 starts on PET-MAD, where later ones have 112."], "first_starts_that_became_something_else_on_PET-MAD": {"SiCH2CHCH2* + Cl*": 7, "cyclo[CH(CH2)CH2SiCl]*": 4, "SiClCHCHCH2* + H*": 1, "SiCHCHCH2* + Cl* + H*": 1, "others": 1}, "formation_energy_eV": {"reaction": "3 CH4(g) + SiH4(g) + HCl(g) → SiClCH2CHCH2* + 6 H2(g)", "rev-vdW-DF2": -0.25, "r²SCAN+rVV10": -0.35, "optB88-vdW": -0.05, "RPBE": 1.56, "range": "1.91 eV, 346% of their mean size (0.30 eV without RPBE)", "signs": "differ, but only by RPBE's"}, "in_rev-vdW-DF2": {"bonded": "C to 1 Ir; C to 1 Si; Si to 2 Ir", "bonds_to_the_slab_Å": {"C1–Ir(s)": [2.18], "C4–Si(s)": [1.91], "Si9–Ir(s)": [2.34, 2.38]}, "own_bonds_Å": {"C1–C4": 1.52, "C4–C6": 1.53, "C6–Si9": 1.9, "Si9–Cl10": 2.11}, "bader_charge_e": 0.0, "bader_charges_e": {"C1": -0.13, "C4": -0.59, "C6": -0.65, "Si9": 2.04, "Cl10": -0.75}, "work_function_eV": {"clean": 4.95, "with_it": 4.75}, "d_band_centre_of_the_bonded_atoms_when_clean_eV": -2.12, "largest_move_of_a_slab_atom_Å": 0.24, "poses_and_their_eV_above_it_on_the_structures_mesh": [["C to 1 Ir; C to 1 Si; Si to 2 Ir", 0.0], ["C to 1 Si; Si to 2 Ir", 0.33], ["C to 1 Ir; C to 1 Si; Si to 2 Ir and 2 Si; Cl to 1 Si", 0.41]], "structure_Å": "C1 0.00 0.00 1.39; H2 -0.62 -0.74 1.92; H3 1.05 -0.31 1.45; C4 -0.16 1.44 1.88; H5 -1.06 1.54 2.51; C6 1.08 2.01 2.56; H7 0.84 2.92 3.12; H8 1.53 1.30 3.28; Si9 2.37 2.59 1.29; Cl10 3.62 3.84 2.46; Ir(s) -0.64 -0.25 -0.68; Si(s) -0.53 2.19 0.16; Ir(s) 1.48 3.32 -0.75; Ir(s) 3.50 1.40 -0.44"}, "run_times": ["a search for a fragment's poses with the learned potential PET-MAD (106 atoms): 537 s on 16 vCPUs (AMD EPYC).", "relaxations with a learned potential, and not DFT (106 atoms): 22 s on one shared H100.", "rev-vdW-DF2 relaxation of a slab, 6 runs (96 to 106 atoms): 55 to 358 s each on 16 vCPUs (AMD EPYC).", "rev-vdW-DF2 single point on a slab, with a search for lower electronic states, 3 runs (96 to 106 atoms): 29 to 486 s each on 16 vCPUs (AMD EPYC).", "r²SCAN+rVV10 single point on a slab, with a search for lower electronic states, 2 runs (96 to 106 atoms): 116 to 167 s each on 16 vCPUs (AMD EPYC).", "optB88-vdW single point on a slab, with a search for lower electronic states, 2 runs (96 to 106 atoms): 31 to 42 s each on 16 vCPUs (AMD EPYC).", "RPBE single point on a slab, with a search for lower electronic states, 2 runs (96 to 106 atoms): 21 to 74 s each on 16 vCPUs (AMD EPYC, Intel Xeon).", "rev-vdW-DF2 force constants of an adsorbate by finite differences in the DFT code, 2 runs (106 atoms): 672 to 681 s each on 16 vCPUs (AMD EPYC)."]}